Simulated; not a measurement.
{"formula": "CuAsP", "space_group": "P2_1/c", "property": "refractive index and optical absorption", "method": {"name": "r²SCAN by independent particles, moved to HSE06's gap, without excitons, local fields, phonons or spin–orbit coupling", "program": "dft", "known_error": "In our tests on 54 crystals with direct gaps over 1.2 eV, it missed the refractive index measured below the gap by 3% on average, while Abbe numbers were about a quarter too high, and absorption near the edge was often only half the measured."}, "notes": ["The onsets share the error of HSE06's gap. In our tests on 80 compounds of Cu or Ag, HSE06 missed the measured gap by 0.35 eV on average, and was usually too narrow.", "Coordinates of k are in the reciprocal axes of the conventional cell."], "caution": "Some of these results are doubtful; see the notes after them.", "structure": {"cell": {"a": 5.929, "b": 4.973, "c": 7.771, "beta": 111.3}, "sites": [["Cu", "4e", 0.1603, 0.0477, 0.4378], ["As", "4e", 0.2349, 0.7148, 0.7024], ["P", "4e", 0.4106, 0.1173, 0.0777]], "relaxed_in": "r²SCAN", "starting_structure": "a calculated one, made by putting other elements into a structure from the Materials Project or the Crystallography Open Database and relaxing it with the learned potential PET-OMat"}, "values": {"refractive_index_at_long_wavelengths": 3.78, "electronic_permittivity": 14.3, "refractive_index_at_589_nm": 4.69, "refractive_index_at_589_nm_by_polarisation": {"at 55° from a": 4.33, "at 34° from c": 4.81, "along b": 4.95}, "birefringence_at_long_wavelengths": 0.218, "birefringence_at_589_nm": 0.629, "abbe_number": null, "onset_of_direct_absorption_at_1_per_μm_eV": 1.52, "onset_above_band_gap_eV": 0.25, "onset_of_direct_absorption_at_10_per_μm_eV": 1.97, "direct_absorption_at_589_nm_per_μm": 13, "efficiency_of_an_ideal_solar_cell_0.5_μm_thick_by_direct_absorption_percent": 26.1}, "ground_state": {"method": "r²SCAN", "program": "dft", "energy_above_hull_meV_per_atom": 23, "magnetic_order": "none"}, "notes_on_the_results": {"notes": ["Every transition is moved up by 0.51 eV, which makes the least direct gap 1.42 eV, as in HSE06. The band gap in HSE06 is 1.28 eV, and without phonons nothing is absorbed between the two.", "The transition across r²SCAN's least direct gap, at a point near k = (0, 0, 0.22), is weak: its Kane energy 2|p|²/m is 0.57 eV, as a mean over polarisations. The first transition at that point whose mean Kane energy is 1 eV or more lies 1.15 eV higher.", "Some polarisation reaches 1 per μm at 1.43 eV, and at 1.74 eV all of them do, a spread of 0.31 eV. The first polarisation lies at 55° from a and the last along b, 90° apart.", "Up to 8 eV, the mean ε₂, smoothed, has a peak of 21 at 3.1 eV.", "Light of 589 nm lies above the direct gap, so the index there is the real part of a complex one, which we haven't tested and which can change fast with the wavelength. The mean index rises by 0.4518 from 656 to 486 nm, for an Abbe number of 8.2, which doesn't count, since the crystal absorbs at or near those wavelengths.", "Sunlight (AM1.5G) offers 36.5 mA/cm² above the band gap of 1.28 eV, of which a film 500 nm thick on a mirror, with no reflection at its front, absorbs 29.1 by direct transitions. With only the radiative loss of a perfect absorber with that gap, a film's efficiency would be 26.1%.", "The remaining notes are on the crystal's structure and ground state.", "At its size, the gap in r²SCAN is typically 20 to 40% too narrow, by our tests, and can be under half the real one."]}, "run_times": {"this_property": ["HSE06 single point with band energies (12 atoms, 72 k-points, bands at 11 k-points): 42 s on 16 vCPUs (AMD EPYC).", "r²SCAN single point with independent-particle optics, 2 runs (12 atoms, 160 k-points): 39 s (1 k-point for the optics, 17 empty bands) and 17 min (43 empty bands) on 4 vCPUs (AMD EPYC).", "Together these used 84 vCPU-minutes."]}}